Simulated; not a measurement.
{"formula": "WPt8Zn2", "space_group": "C2/m", "property": "plasma frequency and Fermi velocity", "method": {"name": "r²SCAN", "program": "The DFT code and BoltzTraP2 26.3.1", "known_error": "In our tests on 28 metals, its plasma frequencies missed the measured ones by 13% in the median and were mostly too high, most of all in the magnets Fe and FeSn, at 1.7 and 2.6 times the measured."}, "notes": ["BoltzTraP2 interpolated the bands from 7352 irreducible k-points. The sums over the Fermi surface are at 300 K, without spin–orbit coupling. The plasma frequency is Drude's, unscreened. All electrons are taken to have one mean free path λ, which isn't calculated. Correlations that make electrons heavier are left out."], "values": {"plasma_frequency_eV": 2.68, "rms_fermi_velocity_1e5_m_per_s": 2.55, "resistivity_times_mean_free_path_1e-16_ohm_m2": 19.9, "lowest_plasma_frequency_eV": 2.29, "highest_plasma_frequency_eV": 2.96, "resistivity_times_mean_free_path_along_best_axis_1e-16_ohm_m2": 16.9, "resistivity_times_mean_free_path_along_worst_axis_1e-16_ohm_m2": 26.0}, "structure": {"cell": {"a": 14.015, "b": 3.948, "c": 6.215, "beta": 106.76}, "sites": [["W", "2a", 0, 0, 0], ["Pt", "4i", 0.098, 0, 0.4483], ["Pt", "4i", 0.1815, 0, 0.9224], ["Pt", "4i", 0.3631, 0, 0.8186], ["Pt", "4i", 0.4553, 0, 0.2733], ["Zn", "4i", 0.2788, 0, 0.3634]], "relaxed_in": "r²SCAN", "starting_structure": "a calculated one from the Alexandria database"}, "ground_state": {"method": "r²SCAN", "program": "dft", "energy_above_hull_meV_per_atom": 53, "magnetic_order": "none"}, "notes_on_the_results": {"notes": ["The plasma frequency is 2.96 eV along b, 2.74 at 9° from c and 2.29 at 9° from the normal to the bc plane, with a root mean square of 2.68. On their own k-mesh, these sums have 0.63 states per eV and atom at the Fermi level.", "The resistivity times λ is 16.9 × 10⁻¹⁶ Ω m² along b, 18.7 along c and 26.0 normal to the bc plane, with a harmonic mean of 19.9."]}, "run_times": {"this_property": ["r²SCAN single point with band energies, 17 runs (11 atoms, 336 k-points): from 14 s (bands at 384 k-points) to 83 s (bands at 1,050 k-points) on 16 vCPUs, summing to 8.5 min.", "BoltzTraP2, band interpolation and Boltzmann transport, 4 runs (11 atoms, 7 bands): from 3 s (128 irreducible k-points) to 41 s (2,740 irreducible k-points) on 4 vCPUs (AMD EPYC), summing to 54 s.", "BoltzTraP2, band interpolation and Boltzmann transport (11 atoms, 7 bands, 7,352 irreducible k-points): 2.5 min on 32 vCPUs (Intel Xeon).", "Together these used 3.6 vCPU-hours."]}}